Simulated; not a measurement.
{"formula": "SrGaAlS4", "space_group": "P4/nbm", "property": "point defect", "of": {"defect": "Mg on Ga's site"}, "method": {"name": "HSE06 supercell at one k-point, with the atoms held where r²SCAN left them after a search in PBEsol, and corrected for its size", "program": "VASP 6.6.1, with our DFT code for the band gap and the permittivities, and pydefect 0.10.1 for the correction", "known_error": "Only two deep acceptors' levels were checked, which were 0.06 and 0.13 eV deeper than measured; it binds localised holes less deeply than our study in r²SCAN, by up to 2 eV in the widest gaps."}, "notes": ["Charges from +3 to −1 were calculated, in a supercell of 56 atoms whose images lie 11.9 Å apart. There, at one mean-value k-point, away from Γ, VASP relaxed 17 defect structures with PBEsol, and then, with r²SCAN, the best at each charge that the defect held. A relaxation stops, often at its first step in the second functional, once it is predicted to gain under 4 meV more in the first or 8 meV in the second, and that gain is counted. One that runs out of steps may have up to 50 meV left. The size correction (after Kumagai and Oba) uses a static permittivity of 7.9 to 9.5 by axis.", "This Mg has no valence electron left to give once the defect's charge is −1, so at +1 the further holes are on the host's atoms. Only the nearest neighbours are listed, so longer bonds may be left out.", "The remaining notes are on the crystal's structure and ground state.", "The gap in r²SCAN is typically 20 to 30% too narrow, by our tests."], "caution": "Some of these results are doubtful; see the notes after them.", "structure": {"origin_choice": 2, "cell": {"a": 7.487, "c": 5.948}, "sites": [["Sr", "2a", 0.25, 0.25, 0], ["Ga", "2d", 0.75, 0.25, 0.5], ["Al", "2c", 0.75, 0.25, 0], ["S", "8m", 0.0873, 0.9127, 0.2445]], "relaxed_in": "r²SCAN", "starting_structure": "a calculated one, made by putting other elements into a structure from the Materials Project or the Crystallography Open Database and relaxing it with the learned potential PET-OMat"}, "values": {"host_band_gap_eV": 3.74, "stable_charges": null, "transition_levels": [{"charges": "+1/-1", "above_valence_band_eV": null, "below_conduction_band_eV": null}]}, "ground_state": {"method": "r²SCAN", "program": "our DFT code", "energy_above_hull_meV_per_atom": 21, "magnetic_order": "none"}, "notes_on_the_results": {"notes": ["VASP then ran HSE06 on three of the defect's structures and on the perfect cell, with the atoms held. Those are the states that were stable in r²SCAN or might become so, and the hybrid hasn't tested any other charge. The valence-band top is the perfect cell's highest level, moved by r²SCAN's step from its k-point to the true top, and the gap of 3.7 eV is HSE06's by our DFT code.", "As the Fermi level rises through the gap, the defect's charge seems to go from +1 to −1. (+1/−1) isn't settled: at a charge of 0, the study in r²SCAN, with self-interaction taken out, traps its hole, and the hybrid binds it less than that study does, and by under 0.6 eV if at all, on a structure from that study. Whatever that state's energy, the charges +1 and −1 cross 0.39 eV above the valence-band top and 3.35 eV below the conduction-band bottom, so the acceptor level is at least that deep. The charge of +1 may not be stable at all, since the state at a charge of 0 may lie lower.", "Counting from the valence-band top, the study from r²SCAN's energies, in the same gap, has (0/−1) at 0.81 eV. That study's energy at a charge of 0 isn't plain r²SCAN's, whose self-interaction tends to spread a carrier. The trapped hole's energy is taken from its orbital, as calculated in the same structure without that carrier.", "At a charge of −1, it has 4 S at 2.43 Å, where Ga had 4 S at 2.30 Å. At a charge of +1, it has 5 S at 2.36 to 2.86 Å and 1 Al at 2.74 Å, where Ga had 4 S at 2.30 Å, and lies 1.4 Å off the site, and one S atom has moved 0.9 Å towards the defect's site, and two S have formed a bond of 2.19 Å.", "With self-interaction taken out, the study in r²SCAN traps a hole 0.81 eV from the valence-band top, at a charge of 0. Methods can differ by half an eV or more on such a carrier, even on one structure.", "These further numbers aren't settled. A state at a charge of 0 isn't counted, since a carrier is bound less than in r²SCAN with its self-interaction taken out. If it is counted, then by HSE06's own states, at +1, 0 and −1, the metastable (0/−1) lies 0.34 eV above the valence-band top.", "No starting structure put a second hole into the first one's distortion, so a state with two may lie lower than any here, which would deepen its level or add one.", "HSE06 often makes so wide a gap too narrow, by a few tenths of an eV or, in the widest, by over 2 eV, so levels may lie further from one edge or both than is given, and one just inside the true gap may be missed."]}, "run_times": {"this_property": ["Our DFT code, r²SCAN single point (14 atoms, 36 k-points): 10 s on 4 vCPUs (AMD EPYC).", "Our DFT code, HSE06 single point with band energies (14 atoms, 16 k-points, bands at 2 k-points): 41 s on 16 vCPUs (AMD EPYC).", "Our DFT code, r²SCAN single point with band energies (14 atoms, 54 k-points, bands at 4 k-points): 9 s on 4 vCPUs (AMD EPYC).", "Our DFT code, r²SCAN DFPT Γ-point phonons, permittivity and Born charges with their ground state (14 atoms, 36 k-points, further k-points of its own for the field's response): 23 s on 16 vCPUs (AMD EPYC).", "pydefect, finite-size charge corrections, 26 runs: 2 to 3 s each on 4 vCPUs (Intel Xeon), summing to 58 s.", "Its runs, timed or not, include those on the perfect crystal, and the semilocal search for the defect's structures."]}}